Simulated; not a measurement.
{"material": "amorphous Hf₀.₇Al₀.₃O₁.₅₉N₀.₁₈ on SiGe", "family": "amorphous insulators on silicon, germanium and other cubic channels", "design": {"channel": "SiGe", "host": "Hf", "guest": "Al", "share": 0.3, "nitrogen": 0.1}, "what": "one periodic stack of amorphous Hf₀.₇Al₀.₃O₁.₅₉N₀.₁₈ and SiGe(001), with two interfaces", "formula": "Al13Hf31Ge44N9O84Si44", "method": "A stack is periodic, with two abrupt interfaces on SiGe(001), and has no native oxide, interlayer, hydrogen or fixed charge. The insulator has just enough extra anions to take the electrons of the faces' cut bonds. The channel is an unstrained, ordered cell of eight atoms, and not a random alloy. The insulator was melted and quenched between the faces by the learned potential PET-MAD, with every mass set to 25 u, under restraints that keep the channel whole, its back bonds free of anions, the anions apart and the film unpolarised. Then r²SCAN relaxed it for up to about eight steps at one k-point, with the channel's inner planes held, and lined up the two sides by the potentials at their atoms. The insulator's edges are medians over 6 cells of the glass alone, which PET-MAD quenched and r²SCAN relaxed. They are from PBE0 with 1/ε∞ of exact exchange, in one snapshot of PET-MAD's zero-point and 300 K vibrations. The channel's edges are HSE06's at r²SCAN's lattice, with the valence edge raised as spin–orbit coupling raises r²SCAN's. The code is our DFT code, but for the channel's lattice and spin–orbit shift and the glass's ε∞, which are VASP's.", "check_against_measurements": {"summary": "This method failed its check, against internal photoemission from one group on 12 channels and photoemission from seven groups on silicon. Between channels, a change in the insulator's conduction edge over the channel's valence edge was 0.68 eV off (root mean square), where 0.5 was allowed and predicting no change gives 0.70. A change of insulator was 0.69 eV off for electrons, against 0.64, and 0.87 for holes, against 0.92. Without silica, both were about twice as far off as predicting no change. Against internal photoemission, the conduction edges of insulators other than silica lay 0.5 eV too low on silicon, on average, and 0.5 eV too high on germanium. Barriers for holes were 0.7 eV too high on average, and Al₂O₃'s and HfO₂'s on silicon 0.9 to 2.3 eV too high. Nine of the alloy channels weren't compared, SiGe among them. The channel's gap, which the barrier for electrons subtracts, is unchecked, as are the density, the permittivity and the bonds.", "properties": {}}, "caveats": ["The potential feels no long-range field, and it sets where the ions near the interface end up, and so the interface's dipole. Melting eight pairs again in r²SCAN moved their mean barriers by up to 0.7 eV, and the standard errors leave that out.", "A stack has a gap if r²SCAN gives it over 0.3 eV at its one k-point. The others are averaged in, and the mean is unsound if they are the majority.", "By our own rule, a cell is partly crystallised if its cations' strongest Bragg peak is over half a perfect crystal's. Glassy ones have 0.15 to 0.4 of it, and some lie between.", "The hybrid's gaps of these glasses can miss those of real films by about 2 eV either way. Silica's is 9.9 eV against a measured 8.9 (Afanas'ev and Stesmans, 2000)."], "this_stack": {"electron_barrier_ev": 1.824, "hole_barrier_ev": 2.763, "r2scan_gap_at_one_k_point_ev": 0.329}, "mean_of_all_stacks": {"electron_barrier_ev": 1.934, "hole_barrier_ev": 2.651, "percent_with_a_gap": 100.0}, "partly_crystallised": false, "strongest_bragg_peak_of_the_cations": 0.275, "mean_atom_of_the_channel_faces": {"bonds_to_insulator_anions": 1.938, "bonds_to_insulator_cations": 0.062, "bonds_along_the_face": 0.0, "share_with_under_four_bonds": 0.062}, "largest_force_left_ev_angstrom": 0.102, "quench_ps": 14.1, "structure_from_learned_potential": {"lattice_angstrom": [[11.106, 0.0, 0.0], [0.0, 11.106, 0.0], [0.0, 0.0, 30.096]], "sites_fractional": [["Si", 0.0003, 0.9954, 0.4571], ["Ge", 0.2155, 0.2164, 0.4711], ["Si", 0.0376, 0.4899, 0.4627], ["Ge", 0.2241, 0.7293, 0.4546], ["Si", 0.5153, 0.0307, 0.4681], ["Ge", 0.7284, 0.235, 0.4554], ["Si", 0.514, 0.5136, 0.4605], ["Ge", 0.7939, 0.7868, 0.4656], ["Si", 0.1307, 0.3562, 0.4136], ["Ge", 0.3711, 0.1256, 0.4191], ["Si", 0.1152, 0.8734, 0.4099], ["Ge", 0.3878, 0.6305, 0.4133], ["Si", 0.6114, 0.3746, 0.4127], ["Ge", 0.8782, 0.1222, 0.4126], ["Si", 0.6224, 0.8807, 0.4219], ["Ge", 0.883, 0.6147, 0.4215], ["Si", 0.0008, 0.2483, 0.3678], ["Ge", 0.2495, 0.0002, 0.3695], ["Si", 0.9959, 0.7408, 0.3689], ["Ge", 0.2505, 0.4983, 0.3702], ["Si", 0.4942, 0.2452, 0.3692], ["Ge", 0.7432, 0.9978, 0.37], ["Si", 0.5097, 0.7578, 0.37], ["Ge", 0.747, 0.5014, 0.3713], ["Si", 0.1223, 0.125, 0.3229], ["Ge", 0.3778, 0.375, 0.3229], ["Si", 0.1223, 0.625, 0.3229], ["Ge", 0.3778, 0.875, 0.3229], ["Si", 0.6223, 0.125, 0.3229], ["Ge", 0.8778, 0.375, 0.3229], ["Si", 0.6223, 0.625, 0.3229], ["Ge", 0.8778, 0.875, 0.3229], ["Si", 0.0027, 0.0, 0.2768], ["Ge", 0.2472, 0.25, 0.2768], ["Si", 0.0027, 0.5, 0.2768], ["Ge", 0.2472, 0.75, 0.2768], ["Si", 0.5027, 0.0, 0.2768], ["Ge", 0.7472, 0.25, 0.2768], ["Si", 0.5027, 0.5, 0.2768], ["Ge", 0.7472, 0.75, 0.2768], ["Si", 0.1223, 0.375, 0.2306], ["Ge", 0.3778, 0.125, 0.2306], ["Si", 0.1223, 0.875, 0.2306], ["Ge", 0.3778, 0.625, 0.2306], ["Si", 0.6223, 0.375, 0.2306], ["Ge", 0.8778, 0.125, 0.2306], ["Si", 0.6223, 0.875, 0.2306], ["Ge", 0.8778, 0.625, 0.2306], ["Si", 0.0027, 0.25, 0.1845], ["Ge", 0.2472, 0.0, 0.1845], ["Si", 0.0027, 0.75, 0.1845], ["Ge", 0.2472, 0.5, 0.1845], ["Si", 0.5027, 0.25, 0.1845], ["Ge", 0.7472, 0.0, 0.1845], ["Si", 0.5027, 0.75, 0.1845], ["Ge", 0.7472, 0.5, 0.1845], ["Si", 0.1223, 0.125, 0.1384], ["Ge", 0.3778, 0.375, 0.1384], ["Si", 0.1223, 0.625, 0.1384], ["Ge", 0.3778, 0.875, 0.1384], ["Si", 0.6223, 0.125, 0.1384], ["Ge", 0.8778, 0.375, 0.1384], ["Si", 0.6223, 0.625, 0.1384], ["Ge", 0.8778, 0.875, 0.1384], ["Si", 0.009, 0.9944, 0.093], ["Ge", 0.2499, 0.2522, 0.09], ["Si", 0.0039, 0.4969, 0.0901], ["Ge", 0.2526, 0.7469, 0.0917], ["Si", 0.5064, 0.9988, 0.0913], ["Ge", 0.7507, 0.2486, 0.091], ["Si", 0.5049, 0.4951, 0.0923], ["Ge", 0.7539, 0.747, 0.0895], ["Si", 0.1216, 0.3729, 0.0413], ["Ge", 0.392, 0.1323, 0.0454], ["Si", 0.1334, 0.8763, 0.0455], ["Ge", 0.3853, 0.6212, 0.0464], ["Si", 0.6185, 0.3686, 0.0448], ["Ge", 0.8915, 0.1225, 0.0487], ["Si", 0.631, 0.8788, 0.0442], ["Ge", 0.8836, 0.6178, 0.0407], ["Si", 0.0266, 0.2173, 0.998], ["Ge", 0.251, 0.0236, 0.9993], ["Si", 0.0322, 0.736, 0.0008], ["Ge", 0.2418, 0.5156, 0.9963], ["Si", 0.5337, 0.223, 0.9936], ["Ge", 0.7451, 0.0302, 0.9989], ["Si", 0.5278, 0.7305, 0.0032], ["Ge", 0.7253, 0.5052, 0.9962], ["O", 0.2339, 0.7704, 0.8934], ["O", 0.0716, 0.2941, 0.5811], ["N", 0.4494, 0.4987, 0.6809], ["O", 0.9227, 0.1304, 0.5545], ["Hf", 0.1767, 0.8881, 0.8406], ["O", 0.5945, 0.7345, 0.5837], ["Hf", 0.8809, 0.3151, 0.5553], ["N", 0.7264, 0.4522, 0.9389], ["O", 0.2434, 0.0392, 0.8726], ["O", 0.1358, 0.1294, 0.98], ["Al", 0.4767, 0.557, 0.8484], ["O", 0.1486, 0.1083, 0.7035], ["O", 0.4125, 0.7149, 0.7339], ["O", 0.4073, 0.4718, 0.4935], ["Hf", 0.3091, 0.5699, 0.7217], ["Hf", 0.683, 0.5936, 0.5521], ["Hf", 0.0359, 0.5124, 0.7037], ["O", 0.2553, 0.2869, 0.654], ["Hf", 0.4001, 0.1192, 0.9022], ["O", 0.5465, 0.4888, 0.5742], ["O", 0.5998, 0.5779, 0.8122], ["O", 0.289, 0.2627, 0.8828], ["Al", 0.1481, 0.4183, 0.5575], ["O", 0.3867, 0.0072, 0.6651], ["N", 0.7564, 0.7366, 0.8916], ["Al", 0.4426, 0.7415, 0.6044], ["O", 0.1175, 0.5605, 0.5799], ["Hf", 0.145, 0.6091, 0.9074], ["O", 0.74, 0.1543, 0.7938], ["O", 0.1292, 0.6018, 0.4669], ["O", 0.8321, 0.6411, 0.8206], ["O", 0.6159, 0.3552, 0.7896], ["Al", 0.6373, 0.2357, 0.8277], ["O", 0.1336, 0.8398, 0.6283], ["N", 0.8454, 0.9062, 0.6003], ["O", 0.1485, 0.5574, 0.7626], ["O", 0.6214, 0.577, 0.4897], ["O", 0.3285, 0.5298, 0.8362], ["O", 0.3021, 0.1164, 0.7845], ["O", 0.9768, 0.5661, 0.9192], ["N", 0.1002, 0.093, 0.4818], ["Hf", 0.8229, 0.9946, 0.8027], ["Hf", 0.0737, 0.266, 0.6533], ["O", 0.9816, 0.7247, 0.5789], ["O", 0.6955, 0.2396, 0.8834], ["Hf", 0.4067, 0.8281, 0.9016], ["O", 0.3409, 0.8532, 0.5875], ["O", 0.1045, 0.3464, 0.7142], ["O", 0.9078, 0.2003, 0.6741], ["O", 0.9405, 0.6625, 0.6583], ["Al", 0.6135, 0.349, 0.917], ["O", 0.8307, 0.0032, 0.9463], ["Al", 0.9741, 0.8141, 0.633], ["O", 0.4787, 0.7827, 0.6601], ["O", 0.4885, 0.9736, 0.8793], ["O", 0.9221, 0.6121, 0.7449], ["O", 0.4471, 0.9906, 0.5125], ["Hf", 0.3939, 0.3746, 0.6313], ["Hf", 0.8536, 0.164, 0.9083], ["O", 0.9601, 0.8821, 0.6893], ["O", 0.5038, 0.2421, 0.625], ["O", 0.27, 0.0708, 0.5835], ["O", 0.4867, 0.9627, 0.7404], ["Hf", 0.6679, 0.7434, 0.8311], ["Hf", 0.8162, 0.2194, 0.7317], ["Al", 0.967, 0.5715, 0.6059], ["Al", 0.3916, 0.8733, 0.7058], ["Al", 0.9139, 0.8472, 0.5457], ["O", 0.6601, 0.9177, 0.8115], ["O", 0.5038, 0.4353, 0.8851], ["O", 0.0557, 0.0876, 0.6237], ["Al", 0.4057, 0.5079, 0.5493], ["O", 0.0344, 0.4227, 0.5118], ["O", 0.1708, 0.3166, 0.8001], ["O", 0.7874, 0.3153, 0.501], ["O", 0.8642, 0.0062, 0.866], ["O", 0.839, 0.5082, 0.5738], ["Al", 0.4063, 0.9905, 0.569], ["N", 0.9057, 0.8992, 0.4851], ["O", 0.1832, 0.5824, 0.6774], ["O", 0.096, 0.5567, 0.8435], ["N", 0.2647, 0.4903, 0.9362], ["O", 0.866, 0.3799, 0.749], ["O", 0.9366, 0.2491, 0.9574], ["Al", 0.204, 0.4715, 0.8092], ["Hf", 0.2116, 0.9966, 0.6489], ["Hf", 0.7569, 0.4921, 0.786], ["O", 0.8016, 0.4266, 0.845], ["O", 0.6286, 0.6351, 0.9887], ["O", 0.2427, 0.7685, 0.5099], ["Hf", 0.1826, 0.7441, 0.5704], ["O", 0.4988, 0.1637, 0.8367], ["Hf", 0.0691, 0.9535, 0.7419], ["O", 0.6569, 0.5049, 0.7236], ["O", 0.623, 0.1269, 0.478], ["O", 0.5035, 0.7093, 0.8671], ["O", 0.3049, 0.3986, 0.5706], ["Hf", 0.8574, 0.0961, 0.6202], ["O", 0.0852, 0.0251, 0.8072], ["O", 0.7099, 0.7469, 0.6686], ["O", 0.5435, 0.9941, 0.6001], ["O", 0.7792, 0.2483, 0.6008], ["O", 0.6886, 0.7292, 0.7526], ["O", 0.0714, 0.9133, 0.5497], ["N", 0.6516, 0.1437, 0.9742], ["Hf", 0.4488, 0.0087, 0.8023], ["O", 0.3476, 0.8707, 0.8216], ["Hf", 0.5744, 0.6606, 0.7053], ["O", 0.458, 0.7803, 0.9602], ["Hf", 0.1031, 0.0874, 0.5518], ["O", 0.3497, 0.6328, 0.5794], ["Hf", 0.5285, 0.3687, 0.7303], ["O", 0.9037, 0.8457, 0.7723], ["O", 0.7051, 0.0314, 0.6595], ["O", 0.6489, 0.2369, 0.7062], ["Hf", 0.8198, 0.5512, 0.8926], ["Hf", 0.2559, 0.241, 0.7391], ["O", 0.0139, 0.7953, 0.8595], ["N", 0.4714, 0.2737, 0.9434], ["O", 0.4253, 0.2225, 0.7121], ["O", 0.9915, 0.436, 0.6439], ["Al", 0.366, 0.3805, 0.912], ["Hf", 0.8836, 0.8541, 0.9066], ["O", 0.9152, 0.0703, 0.7495], ["Hf", 0.5359, 0.1154, 0.6674], ["O", 0.9829, 0.804, 0.9574], ["Hf", 0.8437, 0.7545, 0.7156], ["O", 0.2284, 0.8918, 0.7079], ["O", 0.9962, 0.2029, 0.8711], ["O", 0.1409, 0.6477, 0.9801], ["O", 0.784, 0.7397, 0.5241], ["O", 0.1284, 0.8055, 0.7815], ["Hf", 0.6723, 0.878, 0.6216], ["O", 0.3391, 0.0007, 0.9493], ["Hf", 0.1525, 0.1791, 0.8431], ["Hf", 0.0106, 0.6789, 0.8029], ["O", 0.348, 0.4104, 0.7545]]}, "structure_after_r2scan": {"lattice_angstrom": [[11.106, 0.0, 0.0], [0.0, 11.106, 0.0], [0.0, 0.0, 30.096]], "sites_fractional": [["Si", 0.9982, 0.9979, 0.4582], ["Ge", 0.212, 0.2206, 0.4758], ["Si", 0.0374, 0.4952, 0.4636], ["Ge", 0.2219, 0.7335, 0.4569], ["Si", 0.5117, 0.0356, 0.4701], ["Ge", 0.7235, 0.2389, 0.4569], ["Si", 0.5086, 0.5177, 0.4617], ["Ge", 0.7913, 0.7915, 0.4674], ["Si", 0.1308, 0.3581, 0.4141], ["Ge", 0.3659, 0.1298, 0.4192], ["Si", 0.1137, 0.8735, 0.4111], ["Ge", 0.384, 0.6349, 0.4142], ["Si", 0.6076, 0.377, 0.4142], ["Ge", 0.8747, 0.127, 0.4141], ["Si", 0.6203, 0.8834, 0.4223], ["Ge", 0.8798, 0.6168, 0.422], ["Si", 0.0009, 0.249, 0.3686], ["Ge", 0.2483, 0.9996, 0.3701], ["Si", 0.996, 0.7411, 0.3696], ["Ge", 0.25, 0.4992, 0.3708], ["Si", 0.4938, 0.2456, 0.3699], ["Ge", 0.7434, 0.9993, 0.3707], ["Si", 0.5083, 0.7586, 0.3703], ["Ge", 0.7457, 0.5004, 0.3719], ["Si", 0.1223, 0.125, 0.3229], ["Ge", 0.3778, 0.375, 0.3229], ["Si", 0.1223, 0.625, 0.3229], ["Ge", 0.3778, 0.875, 0.3229], ["Si", 0.6223, 0.125, 0.3229], ["Ge", 0.8778, 0.375, 0.3229], ["Si", 0.6223, 0.625, 0.3229], ["Ge", 0.8778, 0.875, 0.3229], ["Si", 0.0027, 0.0, 0.2768], ["Ge", 0.2472, 0.25, 0.2768], ["Si", 0.0027, 0.5, 0.2768], ["Ge", 0.2472, 0.75, 0.2768], ["Si", 0.5027, 0.0, 0.2768], ["Ge", 0.7472, 0.25, 0.2768], ["Si", 0.5027, 0.5, 0.2768], ["Ge", 0.7472, 0.75, 0.2768], ["Si", 0.1223, 0.375, 0.2306], ["Ge", 0.3778, 0.125, 0.2306], ["Si", 0.1223, 0.875, 0.2306], ["Ge", 0.3778, 0.625, 0.2306], ["Si", 0.6223, 0.375, 0.2306], ["Ge", 0.8778, 0.125, 0.2306], ["Si", 0.6223, 0.875, 0.2306], ["Ge", 0.8778, 0.625, 0.2306], ["Si", 0.0027, 0.25, 0.1845], ["Ge", 0.2472, 0.0, 0.1845], ["Si", 0.0027, 0.75, 0.1845], ["Ge", 0.2472, 0.5, 0.1845], ["Si", 0.5027, 0.25, 0.1845], ["Ge", 0.7472, 0.0, 0.1845], ["Si", 0.5027, 0.75, 0.1845], ["Ge", 0.7472, 0.5, 0.1845], ["Si", 0.1223, 0.125, 0.1384], ["Ge", 0.3778, 0.375, 0.1384], ["Si", 0.1223, 0.625, 0.1384], ["Ge", 0.3778, 0.875, 0.1384], ["Si", 0.6223, 0.125, 0.1384], ["Ge", 0.8778, 0.375, 0.1384], ["Si", 0.6223, 0.625, 0.1384], ["Ge", 0.8778, 0.875, 0.1384], ["Si", 0.0064, 0.9961, 0.0937], ["Ge", 0.2471, 0.254, 0.091], ["Si", 0.0012, 0.4988, 0.0907], ["Ge", 0.25, 0.7486, 0.0925], ["Si", 0.5039, 0.0005, 0.0919], ["Ge", 0.748, 0.2504, 0.0919], ["Si", 0.5018, 0.4973, 0.0929], ["Ge", 0.7512, 0.7483, 0.0901], ["Si", 0.1175, 0.3741, 0.0423], ["Ge", 0.3866, 0.1335, 0.0465], ["Si", 0.1282, 0.8758, 0.0462], ["Ge", 0.3804, 0.6232, 0.0469], ["Si", 0.6147, 0.3701, 0.0457], ["Ge", 0.8858, 0.1223, 0.0496], ["Si", 0.6274, 0.8802, 0.0448], ["Ge", 0.8792, 0.619, 0.0415], ["Si", 0.0203, 0.2189, 0.0002], ["Ge", 0.2438, 0.024, 0.002], ["Si", 0.0252, 0.7373, 0.0018], ["Ge", 0.2345, 0.5185, 0.9982], ["Si", 0.5262, 0.2272, 0.9957], ["Ge", 0.7378, 0.0324, 0.0007], ["Si", 0.5228, 0.7328, 0.0049], ["Ge", 0.7202, 0.5077, 0.9981], ["O", 0.2237, 0.7727, 0.8955], ["O", 0.0625, 0.3034, 0.5831], ["N", 0.4405, 0.5071, 0.6828], ["O", 0.9162, 0.139, 0.5561], ["Hf", 0.1672, 0.8917, 0.8422], ["O", 0.5855, 0.7451, 0.5852], ["Hf", 0.8721, 0.3229, 0.5568], ["N", 0.7206, 0.4551, 0.9408], ["O", 0.2337, 0.0415, 0.8747], ["O", 0.1291, 0.13, 0.9831], ["Al", 0.466, 0.56, 0.8506], ["O", 0.14, 0.1158, 0.7058], ["O", 0.404, 0.721, 0.7359], ["O", 0.4015, 0.4802, 0.4952], ["Hf", 0.2998, 0.5776, 0.7223], ["Hf", 0.6736, 0.6021, 0.5534], ["Hf", 0.0277, 0.5208, 0.7046], ["O", 0.2462, 0.3007, 0.6562], ["Hf", 0.3911, 0.1218, 0.9047], ["O", 0.5353, 0.5009, 0.5768], ["O", 0.5868, 0.582, 0.8135], ["O", 0.2807, 0.2653, 0.8851], ["Al", 0.1384, 0.4261, 0.5583], ["O", 0.3774, 0.0159, 0.668], ["N", 0.7483, 0.7405, 0.893], ["Al", 0.4336, 0.7508, 0.6059], ["O", 0.1067, 0.5678, 0.5809], ["Hf", 0.1399, 0.6082, 0.9072], ["O", 0.7264, 0.1584, 0.7951], ["O", 0.1299, 0.6046, 0.4712], ["O", 0.8214, 0.643, 0.8222], ["O", 0.6019, 0.3593, 0.7917], ["Al", 0.6265, 0.2402, 0.8297], ["O", 0.125, 0.8466, 0.6307], ["N", 0.8373, 0.9139, 0.6023], ["O", 0.1409, 0.5645, 0.7637], ["O", 0.6153, 0.5823, 0.4911], ["O", 0.3144, 0.5309, 0.8424], ["O", 0.2938, 0.1237, 0.7868], ["O", 0.9705, 0.5691, 0.9204], ["N", 0.0955, 0.0966, 0.4835], ["Hf", 0.8089, 0.9992, 0.8041], ["Hf", 0.0645, 0.276, 0.6547], ["O", 0.9735, 0.7337, 0.5806], ["O", 0.6872, 0.2419, 0.8853], ["Hf", 0.3961, 0.8312, 0.904], ["O", 0.332, 0.8632, 0.5896], ["O", 0.0928, 0.3547, 0.7159], ["O", 0.8996, 0.208, 0.6759], ["O", 0.9304, 0.6704, 0.6595], ["Al", 0.6066, 0.3522, 0.9188], ["O", 0.8226, 0.0072, 0.9478], ["Al", 0.9659, 0.8216, 0.635], ["O", 0.4661, 0.7903, 0.6619], ["O", 0.4786, 0.9758, 0.882], ["O", 0.9135, 0.6182, 0.7459], ["O", 0.4427, 0.9991, 0.5149], ["Hf", 0.3846, 0.3873, 0.632], ["Hf", 0.8466, 0.1669, 0.9095], ["O", 0.9512, 0.8887, 0.6912], ["O", 0.4928, 0.254, 0.6265], ["O", 0.2625, 0.0806, 0.5862], ["O", 0.4775, 0.9657, 0.7432], ["Hf", 0.6558, 0.7462, 0.8329], ["Hf", 0.8049, 0.223, 0.7327], ["Al", 0.9571, 0.5799, 0.6069], ["Al", 0.3822, 0.8806, 0.7076], ["Al", 0.9063, 0.8555, 0.5475], ["O", 0.647, 0.9205, 0.8138], ["O", 0.4975, 0.4386, 0.8869], ["O", 0.0482, 0.096, 0.6258], ["Al", 0.3956, 0.5186, 0.5505], ["O", 0.0263, 0.4273, 0.5123], ["O", 0.1615, 0.3217, 0.8014], ["O", 0.7771, 0.3207, 0.503], ["O", 0.8546, 0.0106, 0.8668], ["O", 0.8289, 0.5165, 0.5753], ["Al", 0.3976, 0.0002, 0.5709], ["N", 0.902, 0.904, 0.4868], ["O", 0.1744, 0.59, 0.6781], ["O", 0.0846, 0.5594, 0.8438], ["N", 0.2584, 0.4929, 0.9384], ["O", 0.8534, 0.3811, 0.7522], ["O", 0.9295, 0.2488, 0.9595], ["Al", 0.1968, 0.4763, 0.8096], ["Hf", 0.2031, 0.0036, 0.6507], ["Hf", 0.7453, 0.4953, 0.7876], ["O", 0.7877, 0.4293, 0.847], ["O", 0.6257, 0.6389, 0.991], ["O", 0.2384, 0.7778, 0.5119], ["Hf", 0.1732, 0.7539, 0.5718], ["O", 0.4898, 0.166, 0.8397], ["Hf", 0.0597, 0.9605, 0.7438], ["O", 0.6462, 0.5109, 0.7258], ["O", 0.6208, 0.1293, 0.4799], ["O", 0.4934, 0.7121, 0.8695], ["O", 0.2944, 0.4093, 0.5715], ["Hf", 0.85, 0.1045, 0.6218], ["O", 0.0788, 0.0307, 0.8083], ["O", 0.6982, 0.758, 0.6708], ["O", 0.5334, 0.0051, 0.6029], ["O", 0.7719, 0.2566, 0.6029], ["O", 0.6797, 0.733, 0.7548], ["O", 0.0649, 0.9221, 0.5521], ["N", 0.6425, 0.1454, 0.9775], ["Hf", 0.4399, 0.0121, 0.8047], ["O", 0.338, 0.8745, 0.8238], ["Hf", 0.5646, 0.6675, 0.707], ["O", 0.4508, 0.7802, 0.9619], ["Hf", 0.0966, 0.0963, 0.5535], ["O", 0.3398, 0.6419, 0.5818], ["Hf", 0.5181, 0.375, 0.732], ["O", 0.8926, 0.8501, 0.7745], ["O", 0.6972, 0.0401, 0.6613], ["O", 0.6383, 0.2442, 0.7073], ["Hf", 0.813, 0.5543, 0.8937], ["Hf", 0.2463, 0.2474, 0.7408], ["O", 0.0042, 0.7991, 0.8611], ["N", 0.4637, 0.2769, 0.9455], ["O", 0.415, 0.229, 0.7142], ["O", 0.9813, 0.445, 0.6454], ["Al", 0.359, 0.3837, 0.9131], ["Hf", 0.8747, 0.8581, 0.9078], ["O", 0.9032, 0.0743, 0.7513], ["Hf", 0.5262, 0.125, 0.6677], ["O", 0.9707, 0.8061, 0.9594], ["Hf", 0.8337, 0.7609, 0.7175], ["O", 0.2189, 0.8984, 0.7098], ["O", 0.9913, 0.2049, 0.8734], ["O", 0.1329, 0.6489, 0.9814], ["O", 0.7762, 0.7471, 0.5259], ["O", 0.1179, 0.8104, 0.7832], ["Hf", 0.664, 0.8871, 0.6232], ["O", 0.3312, 0.0019, 0.9516], ["Hf", 0.1465, 0.1831, 0.8443], ["Hf", 0.9992, 0.6843, 0.8043], ["O", 0.3376, 0.4199, 0.757]]}, "definitions": "The barrier for holes is the channel's valence edge less the insulator's, and that for electrons is the insulator's conduction edge less the channel's. By our own rule, the glass's valence edge passes over one filled level for every 20 anions, which in oxides usually puts it 0.2 to 0.7 eV under the highest, and with nitrogen can put it further. Its conduction edge passes over up to as many empty levels that are spread over fewer than ten atoms.", "run_times": ["r²SCAN and HSE06 on the channel's crystal in our DFT code (8 atoms): 40 s on 16 vCPUs (AMD EPYC).", "melt, quench and vibrations of the glass with PET-MAD, 6 runs (110 atoms): 923 to 3,833 s each on 4 vCPUs (AMD EPYC, Intel Xeon).", "r²SCAN relaxation of the glass in our DFT code, 6 runs (110 atoms): 188 to 719 s each on 16 vCPUs (AMD EPYC, Intel Xeon).", "levels of the glass in our DFT code, once with HSE06 and twice with dielectric-dependent PBE0, 6 runs (110 atoms): 466 to 1,047 s each on 16 vCPUs (AMD EPYC, Intel Xeon).", "melt and quench of the insulator on the channel with PET-MAD, 10 runs (225 atoms): 589 to 947 s each on 16 vCPUs (AMD EPYC, Intel Xeon).", "r²SCAN relaxation of the stack in our DFT code, 10 runs (225 atoms): 193 to 536 s each on 16 vCPUs (AMD EPYC, Intel Xeon)."]}